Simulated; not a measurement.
{"formula": "Fe2P2O7", "space_group": "P2_1/c", "property": "band gap and magnetic moments under pressure", "method": {"name": "r²SCAN+U (U = 2.5 eV on Fe), from cells of slightly less and more volume with the shape and atoms relaxed, at 0 K", "program": "dft", "known_error": "In our tests of r²SCAN on nine mostly stiff crystals without moments, the gap's dE/d ln V was on average 1.0 eV from the measured one and its dE/dP 7 meV per GPa, though a soft crystal's error per GPa can be many times that, and those tests say nothing of a magnet's slopes."}, "notes": ["The remaining notes are on the crystal's structure and ground state.", "In our tests on oxides, the gap in r²SCAN with a U missed measured ones by 0.5 eV on average, and was about as often too wide as too narrow.", "r²SCAN+U can choose the wrong magnetic order, or give one to a crystal that really has none."], "caution": "The crystal's structure or ground state is in some doubt; see the notes after the results.", "structure": {"cell": {"a": 4.509, "b": 9.991, "c": 5.459, "beta": 97.06}, "sites": [["Fe", "4e", 0.3853, 0.1568, 0.5992], ["P", "4e", 0.1444, 0.6104, 0.3452], ["O", "2a", 0, 0, 0], ["O", "4e", 0.1114, 0.2004, 0.2603], ["O", "4e", 0.288, 0.5381, 0.1432], ["O", "4e", 0.3793, 0.6812, 0.524]], "relaxed_in": "r²SCAN+U (U = 2.5 eV on Fe)", "starting_structure": "a measured one from the Crystallography Open Database"}, "values": {"gap_slope_with_pressure_meV_per_GPa": -18.3, "gap_slope_with_log_volume_eV": 1.72, "least_direct_gap_slope_with_log_volume_eV": 1.49, "log_moment_slope_with_log_volume": 0.04, "hydrostatic_bulk_modulus_GPa": 94.0}, "ground_state": {"method": "r²SCAN+U", "program": "dft", "energy_above_hull_meV_per_atom": 0, "band_gap_eV": 3.43, "magnetic_order": "antiferromagnetic"}, "notes_on_the_results": {"notes": ["With 2% less and more volume (steps of 0.02 in ln V), and the shape and atoms relaxed, in the same magnetic order, the pressure changes by +2.10 and −1.66 GPa, which is a bulk modulus of 94.0 GPa. Each 1% of volume changes a by 0.36%, b by 0.02% and c by 0.66%, and the angles too.", "The r²SCAN+U gap changes by −35 meV when squeezed and by +34 meV when stretched, so dE/d ln V is 1.72 eV and dE/dP is −18.3 meV per GPa.", "The least direct gap changes by −28 meV when squeezed and by +32 meV when stretched, so its dE/d ln V is 1.49 eV and its dE/dP is −15.9 meV per GPa.", "The integral of the spin density's size, which is 0.72 μB per atom, changes by −0.08% when squeezed and by +0.08% when stretched, so d ln m/d ln V is 0.04.", "The remaining notes are on the crystal's structure and ground state.", "Its volume ends 7% larger than in the measured structure from which it began, which is beyond the usual error."]}, "run_times": {"this_property": ["r²SCAN+U relaxation in a fixed cell, 9 runs (22 atoms, 168 k-points, spin-polarised): from 2.2 min to 3.4 min (both of those: 4 steps) on 16 vCPUs (AMD EPYC), summing to 24 min.", "r²SCAN+U single point with band energies, 3 runs (22 atoms, 168 k-points, bands at 48 k-points, spin-polarised): 47 to 53 s each on 16 vCPUs (AMD EPYC), summing to 2.5 min.", "Together these used 7.1 vCPU-hours."]}}